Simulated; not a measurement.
{"formula": "SrNb2Ir2", "space_group": "I4/mmm", "property": "Bader charges", "method": {"name": "r²SCAN, with Bader's analysis of the density", "program": "our DFT code", "known_error": "In our tests on over 100 crystals, our DFT code's and VASP's mean charges of an element differed by 0.01 e in the median, and by about 0.3 e at most, in perchlorates, where our DFT code's match a calculation with all the electrons."}, "notes": ["A Bader charge is not an oxidation state: in a salt it's usually smaller, and in an alloy it also counts how the atoms share the space.", "Our own script averages the atoms' charges, and gives any maximum of the density on a bond between two like atoms of a non-metal or metalloid to those atoms.", "Electrons between the atoms, as in an electride, count as an atom's unless the density has a maximum there.", "The values leave out spin–orbit coupling."], "structure": {"cell": {"a": 4.498, "c": 10.524}, "sites": [["Sr", "2a", 0, 0, 0], ["Nb", "4d", 0, 0.5, 0.25], ["Ir", "4e", 0, 0, 0.3719]], "relaxed_in": "r²SCAN", "starting_structure": "a calculated one from the Alexandria database"}, "values": {"mean_charges_e": {"Sr": 1.34, "Nb": 1.16, "Ir": -1.83}, "mean_basin_volumes_Å3": {"Sr": 18.0, "Nb": 15.9, "Ir": 28.3}}, "ground_state": {"method": "r²SCAN", "program": "our DFT code", "energy_above_hull_meV_per_atom": 0, "magnetic_order": "none"}, "run_times": {"this_property": ["Our DFT code, r²SCAN single point with Bader charges (5 atoms, 864 k-points): 15 s on 4 vCPUs (AMD EPYC)."]}}